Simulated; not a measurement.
{"material": "amorphous Al₅₀Ca₅₀ oxide", "family": "silicate glasses and oxynitrides", "design": {"base": "Al", "second": "Ca", "second_percent": 50, "third": null, "third_percent": 0, "fourth": null, "fourth_percent": 0, "nitrogen": 0}, "nominal_atomic_percent": {"Al": 22.22, "Ca": 22.22, "O": 55.56}, "method": "One cell of this glass, which learned potentials quenched from the melt and DFT then relaxed. One cell's values scatter about the glass's. Springs kept the hot anions from pairing. So fast a quench leaves more disorder than a real glass has, and the composition may really crystallise or unmix. VASP then calculated the cells in r²SCAN+rVV10 at one k-point, without spin. A cell counts as relaxed if no force is over 0.15 eV/Å. A learned potential proposes how the ions follow a strain or a field, and directions in which it slides are pinned. That can leave one cell's modulus a fifth too high. The moduli are Voigt's averages, an upper bound. Neighbours are counted within 1.32 times the cation's usual distance to its three nearest anions, and their means are over the cations. The mean bond length averages each kind of bond's median. The formation energy is from the elements' crystals and molecules, whose runs had their own cutoff and k-meshes, with no correction. The electrons' responses are plain r²SCAN's. The spectrum is of independent electrons on a finer mesh, with the empty bands raised by HSE06's shift. Tauc's line is fitted where α is 30,000 to 200,000 per cm, and no gap is given where it ends well below the cells' lowest transitions. The index is at 633 nm, from ε∞ in a finite field, with that spectrum's dispersion.", "check_against_measurements": {"summary": "Against measurements on dense films and bulk glasses of oxides and oxynitrides, this method's mean error, and its root-mean-square error in a change, were: density 1% low and 5% (45 cases); Young's modulus 18% low and 21% (29 cases); index 1% high and 3% (34 cases); dielectric constant κ 3% low and 37% (76 cases); Tauc gap 13% low and 23% (31 cases, and 1 with no value). Over amorphous materials of all sorts, they were 1% high and 2% for 50 bond lengths, and 1% high and 13% for 53 coordination numbers. No formation energy or thermal conductivity was compared.", "properties": {"density": {"bar": "met", "least_change_taken_as_resolved": "12%"}, "Young's modulus": {"bar": "missed, with an error in a change of 21% (23% among films), against a bar of 11% and 64% for predicting no change", "least_change_taken_as_resolved": "26%"}, "refractive index": {"bar": "missed, with an error in a change of 4.1% among films, against a bar of 3.5% and 19% for predicting no change", "least_change_taken_as_resolved": "7%"}, "dielectric constant κ": {"bar": "missed, with an error in a change of 37% (45% among films), against a bar of 15% and 90% for predicting no change", "least_change_taken_as_resolved": "45%"}, "Tauc gap": {"bar": "missed, with an error in a change of 23%, against a bar of 9% and 39% for predicting no change", "least_change_taken_as_resolved": "26%"}, "mean bond length": {"bar": "missed, with an error in a change of 2.7% among films, against a bar of 2% and 22% for predicting no change", "least_change_taken_as_resolved": "4%"}, "mean coordination number": {"bar": "missed, with an error in a change of 13% (15% among films), against a bar of 10% and 69% for predicting no change", "least_change_taken_as_resolved": "17%"}}}, "atoms_in_the_cell": {"Al": 22, "Ca": 22, "O": 55}, "density_g_per_cm3": 3.015, "youngs_modulus_gpa": 89.006, "mean_coordination": 5.114, "mean_bond_length_angstrom": 2.141, "formation_energy_ev_per_atom": -3.28, "static_dielectric_constant": 10.872, "refractive_index": 1.725, "tauc_gap_ev": 5.467, "bulk_modulus_gpa": 83.184, "shear_modulus_gpa": 33.672, "electronic_dielectric_constant": 2.916, "hse06_gap_between_levels_at_gamma_ev": 5.115, "failures": [], "structure_from_the_learned_potential": {"cubic_cell_side_angstrom": 10.937, "positions_angstrom": {"Al": [[1.455, 5.606, 0.94], [2.509, 7.993, 7.241], [7.864, 9.318, 6.586], [2.61, 9.515, 9.73], [1.946, 2.657, 0.92], [6.919, 0.675, 1.272], [3.264, 10.014, 4.44], [9.928, 3.696, 4.638], [4.761, 1.805, 6.183], [2.929, 3.929, 6.917], [1.428, 0.133, 2.788], [7.516, 3.508, 10.592], [8.395, 5.855, 8.776], [10.745, 7.596, 2.433], [10.872, 10.041, 0.476], [5.462, 5.942, 3.172], [5.581, 5.061, 8.734], [9.699, 1.013, 6.49], [9.519, 4.963, 1.75], [6.247, 8.279, 3.882], [3.558, 6.904, 9.749], [0.38, 5.571, 6.888]], "Ca": [[7.444, 3.181, 6.888], [9.971, 8.317, 8.931], [3.971, 2.777, 3.408], [7.923, 8.016, 1.285], [6.105, 8.441, 9.852], [1.929, 5.596, 4.188], [9.697, 1.999, 1.386], [0.405, 9.176, 5.868], [4.52, 1.812, 9.128], [8.895, 6.653, 4.884], [4.944, 9.977, 7.203], [9.342, 10.357, 3.64], [4.365, 4.385, 0.488], [3.838, 0.189, 0.933], [7.184, 3.249, 3.279], [3.588, 7.954, 2.168], [0.416, 0.891, 9.129], [7.871, 0.371, 9.21], [10.884, 4.219, 9.498], [1.602, 1.612, 5.742], [5.211, 6.577, 6.139], [6.271, 0.184, 4.119]], "O": [[4.782, 9.277, 3.772], [8.299, 4.126, 5.051], [2.171, 1.632, 2.337], [7.615, 1.793, 0.027], [10.814, 0.068, 1.97], [0.247, 0.235, 7.022], [5.798, 7.308, 2.096], [1.493, 6.848, 6.43], [10.568, 8.397, 3.951], [10.062, 5.974, 8.077], [8.057, 4.169, 1.191], [9.854, 10.47, 10.05], [6.943, 5.577, 7.742], [4.052, 0.551, 5.155], [2.713, 9.92, 2.566], [5.443, 1.174, 2.124], [3.355, 2.235, 7.245], [9.318, 6.495, 2.544], [6.636, 6.523, 4.376], [2.727, 3.714, 5.169], [8.03, 1.043, 2.634], [6.727, 10.134, 0.323], [5.893, 1.255, 7.408], [1.455, 10.759, 4.498], [1.543, 8.729, 8.533], [3.968, 7.547, 8.092], [3.989, 6.387, 4.028], [5.93, 3.652, 9.761], [10.789, 5.115, 5.274], [1.547, 10.43, 10.777], [8.142, 7.218, 9.855], [9.281, 8.3, 6.688], [1.409, 6.832, 2.213], [10.326, 2.103, 5.234], [9.06, 1.821, 7.885], [10.067, 3.708, 2.877], [4.348, 4.781, 7.516], [10.335, 8.475, 0.97], [2.29, 4.243, 1.691], [8.501, 10.822, 5.781], [1.342, 4.27, 7.623], [3.909, 10.567, 9.214], [2.996, 9.084, 5.975], [3.535, 8.363, 10.736], [5.355, 4.358, 2.495], [2.386, 5.803, 10.402], [7.585, 9.173, 3.229], [5.767, 2.592, 4.999], [0.508, 2.462, 10.856], [3.415, 2.346, 0.019], [7.066, 9.53, 8.149], [6.422, 8.773, 5.703], [10.741, 5.255, 0.529], [8.589, 4.231, 9.436], [5.117, 6.156, 10.021]]}}, "structure_relaxed_by_dft": {"cubic_cell_side_angstrom": 10.906, "positions_angstrom": {"Al": [[1.438, 5.586, 0.927], [2.518, 7.961, 7.219], [7.837, 9.29, 6.573], [2.602, 9.49, 9.705], [1.93, 2.643, 0.924], [6.898, 0.675, 1.277], [3.253, 9.983, 4.422], [9.909, 3.682, 4.614], [4.747, 1.806, 6.173], [2.915, 3.913, 6.901], [1.409, 0.121, 2.783], [7.476, 3.502, 10.561], [8.364, 5.855, 8.739], [10.714, 7.584, 2.427], [10.836, 10.02, 0.47], [5.452, 5.916, 3.159], [5.561, 5.052, 8.706], [9.677, 1.023, 6.48], [9.488, 4.951, 1.735], [6.234, 8.255, 3.852], [3.563, 6.893, 9.729], [0.381, 5.55, 6.863]], "Ca": [[7.421, 3.181, 6.865], [9.951, 8.296, 8.924], [3.966, 2.754, 3.391], [7.906, 8.009, 1.274], [6.085, 8.426, 9.823], [1.929, 5.545, 4.151], [9.655, 1.996, 1.37], [0.413, 9.137, 5.861], [4.507, 1.796, 9.118], [8.875, 6.641, 4.871], [4.929, 9.949, 7.179], [9.323, 10.36, 3.656], [4.341, 4.377, 0.484], [3.825, 0.176, 0.941], [7.162, 3.234, 3.273], [3.577, 7.922, 2.169], [0.434, 0.889, 9.099], [7.845, 0.386, 9.173], [10.808, 4.174, 9.449], [1.606, 1.594, 5.727], [5.211, 6.566, 6.116], [6.256, 0.182, 4.116]], "O": [[4.774, 9.263, 3.752], [8.281, 4.106, 5.036], [2.161, 1.617, 2.338], [7.581, 1.788, 0.027], [10.767, 0.07, 1.964], [0.247, 0.225, 7.006], [5.79, 7.296, 2.096], [1.507, 6.814, 6.41], [10.538, 8.393, 3.94], [10.031, 5.956, 8.044], [8.025, 4.153, 1.191], [9.824, 10.452, 10.013], [6.914, 5.579, 7.707], [4.035, 0.556, 5.141], [2.695, 9.879, 2.559], [5.423, 1.174, 2.131], [3.344, 2.223, 7.24], [9.296, 6.478, 2.54], [6.628, 6.498, 4.362], [2.725, 3.681, 5.154], [8.006, 1.049, 2.637], [6.712, 10.103, 0.329], [5.885, 1.253, 7.392], [1.444, 10.716, 4.491], [1.544, 8.689, 8.512], [3.984, 7.546, 8.08], [3.976, 6.367, 4.012], [5.895, 3.637, 9.728], [10.764, 5.103, 5.246], [1.543, 10.411, 10.747], [8.12, 7.214, 9.826], [9.257, 8.28, 6.676], [1.397, 6.806, 2.206], [10.308, 2.082, 5.201], [9.062, 1.851, 7.875], [10.054, 3.694, 2.854], [4.324, 4.78, 7.492], [10.31, 8.447, 0.95], [2.274, 4.23, 1.695], [8.464, 10.808, 5.785], [1.321, 4.235, 7.599], [3.899, 10.536, 9.18], [2.995, 9.05, 5.954], [3.526, 8.349, 10.719], [5.338, 4.335, 2.481], [2.399, 5.786, 10.381], [7.585, 9.153, 3.225], [5.757, 2.59, 4.99], [0.499, 2.448, 10.825], [3.405, 2.332, 0.033], [7.035, 9.511, 8.129], [6.402, 8.748, 5.681], [10.699, 5.233, 0.501], [8.536, 4.23, 9.401], [5.115, 6.141, 10.002]]}}, "run_times": ["melt and quench on the learned potential PET-MAD-S 1.6 (with VASP's single points, to correct its pressure), 6 runs (99 atoms): 4,190 to 4,782 s each on 4 vCPUs (AMD EPYC, Intel Xeon).", "r²SCAN+rVV10 relaxation in VASP, 6 runs (99 atoms): 331 to 634 s each on 16 vCPUs (AMD EPYC, Intel Xeon).", "r²SCAN response to a field in VASP, 4 runs (99 atoms): 925 to 1,681 s each on 16 vCPUs (AMD EPYC, Intel Xeon).", "r²SCAN+rVV10 force constants in VASP, 4 runs (99 atoms): 485 to 821 s each on 16 vCPUs (AMD EPYC, Intel Xeon).", "r²SCAN+rVV10 elastic constants in VASP, 6 runs (99 atoms): 1,034 to 1,392 s each on 16 vCPUs (AMD EPYC, Intel Xeon).", "HSE06 levels in VASP, 4 runs (99 atoms): 122 to 273 s each on 16 vCPUs (AMD EPYC, Intel Xeon).", "r²SCAN optical spectrum in VASP, 4 runs (99 atoms): 577 to 726 s each on 16 vCPUs (AMD EPYC, Intel Xeon)."]}